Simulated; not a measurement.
{"property": "binding of a point defect to a dislocation", "host": "AlSb", "host_structure": "zinc-blende", "dislocation": "90° Shockley partial", "burgers_vector": "1/6⟨112⟩, 2.52 Å long", "line": "⟨110⟩", "glide_plane": "{111}", "core": "Al core", "form": "glide set, with the double-period reconstruction", "defect": "As in place of Al", "series": ["Substitutes for Al, and its vacancy, at the 90° Shockley partial (Al core; double period) in AlSb, by defect", "As in place of Al at the dislocations of AlSb, by dislocation"], "definition": "The defect's energy in the perfect crystal less that at its best place found at the core, each over the same cell without it, so that a positive value means attraction. The defect is defined by the atoms added and removed, and may take any shape. The main value has the Fermi level at the middle of each method's own gap, and on each side the charge that HSE06 makes stable there, among those found. The cores' own bands keep their filling. The guest has left its site and is bonded to Al, as when it changes places with a neighbour, both at the core and in the perfect crystal. No start had the guest and that neighbour far apart, which may be lower still.", "cell": "A periodic cell of 576 atoms, 17.5 Å long along the line, has two straight dislocations of opposite sign, joined by a ribbon of intrinsic stacking fault. Each lies 21 Å from the nearest other, and the cell was strained to cancel its mean stress, except along the line. The two cores are chemically unlike, and can carry opposite charges, which shifts each one's electrostatic potential. One dislocation takes the defect.", "method": "Plane-wave PAW DFT in our DFT code, at 0 K, with no vibrations or spin–orbit coupling. Every run has a cutoff of 330 eV (the middle of its fade, and below the program's default for many elements), with our DFT code's larger frozen core for Sb, and Gaussian smearing of 0.01 eV. r²SCAN relaxed the structures, at its own lattice. The values in HSE06 and a dielectric-dependent r²SCAN hybrid (9.7% exact exchange, which is 1/ε∞ in r²SCAN) are single points on those. Each supercell's energy follows our DFT code's search for lower electronic states, magnetic ones included. The reference is a perfect supercell of 576 atoms with the same length along the line. Forces are under 0.02 eV/Å, at the k-point (¼, ¼, ¼). Charged cells have Kumagai and Oba's correction, with r²SCAN's static permittivity (a mean of 11.6), and the two cells are aligned by the potential at the atoms farthest from the cores. A charge counts only where our own test finds its carriers bound to the defect, and not spread through the cell or along a core. A carrier that only a hybrid's own relaxation would trap is missed.", "search": "At the core the learned potential PET-MAD made 64 relaxations, from unlike sites and from random leaps. At each charge of the main search another learned potential relaxed 44 starts. DFT relaxed 41 structures: the lowest of those and some sites picked for their strain or bonding, and at other charges its own lowest and some with a bond opened, and some in which the guest had changed places with a neighbour, on selected bonds only. The perfect crystal was searched likewise, with 27 in DFT.", "known_errors": "This kind of calculation missed its small check against measurements. In Si, r²SCAN binds neutral O 44% and neutral B 90% more strongly than measured, and neutral Au 53% more weakly, though measurements average over sites. A weaker check of sites, mostly against images of nitride alloys, passed with 9 of 10: in eight cases in GaN, AlN and diamond (four from one experiment) r²SCAN puts the solute on the observed side of the core, as its size alone would, and in GaN it picks the dislocation that gathers more Al, but not the one that gathers more Mg. Binding energies in other hosts, and the charge levels, are unchecked. In 15 repeats, a cell with 1.8 times the atoms changed r²SCAN's binding by 0.025 eV (3%) on average, and by up to 0.08 eV (20%) for a charged dopant in GaAs. In 5, a longer line changed it by 0.016 eV (1%) on average. In 29 random cases, two searches from different seeds, one twice as wide and neither with exchanges of atoms, gave main values within 0.05 eV in 25. For a vacancy and an interstitial in SiC they differed by 0.6 and 0.7 eV (19 and 66%). In 6 cases the energy at some charge differed by over 0.1 eV, so the other charges and the levels are less sure. On 67 bindings in 14 semiconductors, r²SCAN in VASP differed by 0.024 eV (2%) on average, and at most by 0.18 eV (43%), for Cu in InP. That leaves out five in which VASP ended in another spin state, and those in which it gave no value. In 58 tests of r²SCAN, PBEsol and RPBE on small cells, these settings gave forces within 0.5% of those at 600 eV with the default cores.", "doubts": ["A charged defect's binding here includes the electrostatic potential of a charged line, which depends on the distance to the other core, and in a real crystal on its screening."], "charge": {"at_the_core": 1, "in_the_perfect_crystal": 0}, "binding_energy_eV": {"r²SCAN": 1.19, "HSE06": 1.26, "dielectric-dependent r²SCAN hybrid": 1.29}, "agreement": "All find attraction. They span 0.10 eV, or 8% of their mean size.", "by_charge": {"+3": {"r²SCAN at the core": "3 Al + 1 Sb at 2.50–2.67 Å, 1.0 μB, but not stable while the clean core is neutral, so the core itself may hold these carriers", "r²SCAN in the perfect crystal": "not calculated"}, "+2": {"r²SCAN at the core": "3 Al + 1 Sb at 2.50–2.67 Å, 0.0 μB", "r²SCAN in the perfect crystal": "3 Al + 1 Sb at 2.56–2.70 Å, 0.0 μB", "binding_eV": {"r²SCAN": 1.91, "HSE06": 1.9}}, "+1": {"r²SCAN at the core": "3 Al + 1 Sb at 2.49–2.68 Å, 1.0 μB", "r²SCAN in the perfect crystal": "3 Al + 1 Sb at 2.50–2.84 Å, 1.0 μB", "binding_eV": {"r²SCAN": 1.42, "HSE06": 1.42}}, "0": {"r²SCAN at the core": "3 Al at 2.40–2.45 Å, 0.0 μB", "r²SCAN in the perfect crystal": "3 Al + 1 Sb at 2.45–2.94 Å, 0.0 μB", "binding_eV": {"r²SCAN": 1.18, "HSE06": 1.22}}, "−1": {"r²SCAN at the core": "not calculated", "r²SCAN in the perfect crystal": "3 Al + 1 Sb at 2.43–2.86 Å, 1.0 μB"}, "−2": {"r²SCAN at the core": "changes the other dislocation's bonds, probably by passing carriers to it", "r²SCAN in the perfect crystal": "3 Al + 1 Sb at 2.41–2.93 Å, 0.0 μB"}}, "charge_levels": {"about": "Transitions between the charges that count, in eV above the perfect crystal's valence edge, so with no shallow, hydrogen-like ones. HSE06 has only the charges that r²SCAN makes stable, or nearly so, in or near its gap, at the core or in the crystal. The core's are given only within the window in which the clean core stays neutral, as judged by the clean array's bands and by opening a bond to trap two carriers.", "r²SCAN": {"crystal's_gap": 1.52, "in_the_perfect_crystal": {"+2/+1": 0.12, "+1/0": 0.53, "0/−2": 1.43}, "window": [0.31, 0.85], "at_the_core": {"+2/+1": 0.61, "+1/0": 0.77}, "binding_eV_with_the_Fermi_level_at_the_window's_ends": [1.72, 1.18]}, "HSE06": {"crystal's_gap": 1.79, "in_the_perfect_crystal": {"+2/+1": 0.35, "+1/0": 0.73, "0/−2": 1.63}, "window": [0.37, 1.15], "at_the_core": {"+2/+1": 0.84, "+1/0": 0.93}, "binding_eV_with_the_Fermi_level_at_the_window's_ends": [1.89, 1.22]}}, "by_place": {"about": "r²SCAN's binding at each unlike place that it relaxed, with the charge 0 there and in the perfect crystal. It leaves out 7 where the defect didn't hold that charge or the other dislocation changed, which may be lower. In the crystal the guest has changed places with a neighbour, so a place where it has kept its site is omitted, unless that is the best. Where the guest has left its site, x and y are its own, and the volume is that site's.", "columns": ["x from the core's middle (Å)", "y", "the clean site's volume (% over the crystal's)", "nearest atoms", "binding (eV)"], "rows": [[-4.6, -0.8, 0.2, "3 Al at 2.40–2.45 Å", 1.18], [4.6, -0.8, 1.4, "3 Al at 2.41–2.45 Å", 1.16], [1.0, -0.8, -2.1, "3 Al at 2.40–2.46 Å", 1.01], [-2.9, -4.4, 4.8, "3 Al at 2.45–2.46 Å", 0.61]]}, "structures_in_r²SCAN": {"about": "Of the main states. Atoms are given in Å from the guest, with z along the line, and at the core y normal to {111}. The crystal's nearest neighbours are 2.68 Å apart. A Löwdin charge depends on its basis, and suits only a comparison of the two places.", "clean_core": {"period_ang": 8.74, "in_8.74_ang_of_line": {"rings_of_3_4_5_or_7_atoms": {"5": 4, "7": 8}, "atoms_without_their_four_usual_neighbours": {"Al bonded to 1 Al and 3 Sb": 4}}, "shortest_and_longest_bonds_ang": {"Al–Sb": [2.62, 2.8], "Al–Al": [2.6, 2.6]}, "least_and_greatest_bond_angle_deg": [91, 136]}, "at_the_core": {"ang_from_the_core's_middle": 4.8, "side": "the extra half-plane's (compressed)", "clean_site's_Voronoi_volume_percent_over_the_crystal's": 0.2, "clean_site's_neighbours": {"Al": 1, "Sb": 3}, "electron's_potential_energy_at_the_clean_site_over_the_far_atoms'_eV": 0.83, "nearest_atoms": "3 Al + 1 Sb at 2.49–2.68 Å", "ang_off_its_site": 2.76, "host_atoms_that_moved_over_0.3_bonds": 1, "Lowdin_charge_e": -0.21, "moment_added_to_the_cell_muB": 1.0, "guest's_Hirshfeld_moment_muB": 0.01, "charge_correction_eV": 0.05, "shape": "The guest has left its site and is bonded to Al, as when it changes places with a neighbour. The clean site is the one that it has left.", "atoms": ["As 0.00 0.00 0.00", "Al 2.37 0.76 -0.13", "Al -1.18 0.69 2.09", "Al -1.17 0.61 -2.16", "Sb 0.67 -2.58 0.22", "Sb 3.62 -0.07 2.05", "Sb 2.40 3.41 -0.11", "Sb -1.31 3.36 2.12", "Sb -1.31 3.30 -2.22", "Sb -3.67 -0.21 2.10", "Sb 3.59 -0.19 -2.33", "Sb 0.01 -0.22 4.29", "Sb -3.67 -0.25 -2.22", "Al 3.10 -2.61 1.59", "Sb 0.00 -0.26 -4.40", "Sb -0.91 -3.78 2.25", "Sb -0.83 -3.82 -2.25"]}, "in_the_perfect_crystal": {"nearest_atoms": "3 Al + 1 Sb at 2.45–2.94 Å", "ang_off_its_site": 3.13, "host_atoms_that_moved_over_0.3_bonds": 1, "Lowdin_charge_e": -0.35, "moment_added_to_the_cell_muB": 0.0, "relaxation_volume_from_the_cell's_pressure_ang3": 5.6, "shape": "The guest has left its site and is bonded to Al, as when it changes places with a neighbour.", "atoms": ["As 0.00 0.00 0.00", "Al 2.24 0.96 0.26", "Al -0.16 -2.43 0.26", "Al -1.36 0.96 -1.79", "Sb -1.41 1.00 2.38", "Sb -0.21 0.15 -4.05", "Sb 1.06 -3.45 -1.87", "Sb 3.61 0.15 -1.87", "Sb 3.51 0.16 2.49", "Sb 1.02 -3.36 2.50", "Sb 2.26 3.66 0.36", "Sb -2.70 -3.35 0.36", "Sb -1.47 3.66 -1.78", "Sb -3.94 0.16 -1.78", "Al 3.57 -2.53 -1.85", "Al -0.21 -2.53 -4.03", "Al 2.31 1.04 -4.03"]}}, "run_times": ["r²SCAN relaxation of the host alone in the dipole's cell, with a search for lower electronic states, in our DFT code (576 atoms): 659 s on 32 vCPUs (AMD EPYC).", "a search of a defect's sites and shapes, with the learned potential PET-MAD, 2 runs (576 atoms): 228 to 254 s each on 16 vCPUs (AMD EPYC, AMD EPYC 9755).", "r²SCAN relaxation of the defect in the dipole's cell, with a search for lower electronic states, in our DFT code, 41 runs (576 atoms): 40 to 355 s each on one H100.", "relaxations with a learned potential, and not DFT, 10 runs (576 atoms): 4 to 7 s each on one shared H100.", "r²SCAN relaxation of the host after the guest has left, in the dipole's cell, with a search for lower electronic states, in our DFT code, 4 runs (576 atoms): 38 to 40 s each on one H100.", "HSE06 single point of the defect in the dipole's cell, with a search for lower electronic states, in our DFT code, 4 runs (576 atoms): 73 to 93 s each on one H100.", "HSE06 single point of the host alone in the dipole's cell, with a search for lower electronic states, in our DFT code (576 atoms): 63 s on one H100.", "r²SCAN relaxation of carriers that the clean core traps, in the dipole's cell, with a search for lower electronic states, in our DFT code, 2 runs (576 atoms): 35 to 84 s each on one H100.", "HSE06 single point of carriers that the clean core traps, in the dipole's cell, with a search for lower electronic states, in our DFT code (576 atoms): 69 s on one H100.", "dielectric-dependent r²SCAN hybrid single point of the defect in the dipole's cell, with a search for lower electronic states, in our DFT code (576 atoms): 123 s on one H100.", "dielectric-dependent r²SCAN hybrid single point of the host alone in the dipole's cell, with a search for lower electronic states, in our DFT code (576 atoms): 90 s on one H100.", "r²SCAN relaxation of the host alone in the perfect supercell, with a search for lower electronic states, in our DFT code (576 atoms): 31 s on one H100.", "r²SCAN relaxation of the defect in the perfect supercell, with a search for lower electronic states, in our DFT code, 27 runs (576 atoms): 37 to 147 s each on one H100.", "HSE06 single point of the defect in the perfect supercell, with a search for lower electronic states, in our DFT code, 5 runs (576 atoms): 72 to 81 s each on one H100.", "HSE06 single point of the host alone in the perfect supercell, with a search for lower electronic states, in our DFT code (576 atoms): 67 s on one H100.", "dielectric-dependent r²SCAN hybrid single point of the defect in the perfect supercell, with a search for lower electronic states, in our DFT code (576 atoms): 106 s on one H100.", "dielectric-dependent r²SCAN hybrid single point of the host alone in the perfect supercell, with a search for lower electronic states, in our DFT code (576 atoms): 93 s on one H100."]}